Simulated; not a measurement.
{"formula": "SiO2", "space_group": "C2/c", "property": "relaxed structure and formation energy", "method": {"name": "r²SCAN", "program": "dft", "known_error": "On oxides and halides in our tests, it missed measured formation enthalpies by 0.07 eV per atom and volumes by 1% on average. Its competing phases and elements may have used one too. Put on one zero, their energies agreed within 0.13 meV per atom in nine of ten, but about one magnetic run in fifty ended in another state."}, "notes": ["A learned potential took the relaxation's first steps, and DFT finished it. No distortion of lower symmetry was looked for, except any that an order of spins or orbitals brings, so the crystal may be unstable against one.", "The hull is built from a list of measured and predicted phases of these elements, in the same method. Most of those were relaxed by a learned potential and then loosely by DFT, which in a few left the potential's cell as it was.", "A label such as Si1 counts that element's sites, in the structure's order.", "The formation energy is relative to diamond Si and O₂ molecules.", "The gap in r²SCAN is typically 20 to 30% too narrow, by our tests."], "structure": {"cell": {"a": 13.786, "b": 4.867, "c": 8.708, "beta": 128.84}, "sites": [["Si", "4e", 0, 0.0317, 0.25], ["Si", "8f", 0.1666, 0.2518, 0.1533], ["O", "8f", 0.0638, 0.2249, 0.1853], ["O", "8f", 0.1059, 0.1607, 0.9315], ["O", "8f", 0.2121, 0.4331, 0.6867]], "relaxed_in": "r²SCAN", "before_relaxation": {"source": "a measured one from the Crystallography Open Database", "space_group": "C2/c", "cell": {"a": 13.808, "b": 4.869, "c": 8.737, "beta": 129.06}, "sites": [["Si", "4e", 0, 0.0274, 0.25], ["Si", "8f", 0.1682, 0.2486, 0.1579], ["O", "8f", 0.0675, 0.2296, 0.1972], ["O", "8f", 0.1002, 0.1708, 0.9324], ["O", "8f", 0.2122, 0.4356, 0.6903]]}}, "values": {"formation_energy_eV_per_atom": -3.02, "energy_above_hull_meV_per_atom": 0, "cohesive_energy_eV_per_atom": 6.47, "band_gap_eV": 6.59, "gap_is_direct": false, "least_direct_gap_eV": 6.77, "density_g_per_cm3": 2.63, "volume_Å3_per_atom": 12.64, "magnetic_order": "none", "dimensions_of_bonding": 3, "is_polar": false, "nearest_neighbours_Å": {"Si–O": 1.61}, "neighbours": {"Si1": "4 O (2 at 1.61 and 2 at 1.62 Å) [SiO₄ tetrahedron]", "Si2": "4 O (3 at 1.61 and 1 at 1.62 Å) [SiO₄ tetrahedron]", "O1": "2 Si at 1.61 Å (147° apart)", "O2": "2 Si at 1.61 and 1.62 Å (143° apart)", "O3": "2 Si at 1.61 and 1.62 Å (139° apart)"}, "shortest_distances_of_other_pairs_Å": {"Si–Si": 3.03}, "lowest_mixture_of_other_formulas": [{"formula": "Si6O13", "space_group": "C2/m", "share_of_atoms": 0.745, "formation_energy_eV_per_atom": -2.693, "structure_is_from": "the Materials Project"}, {"formula": "Si5O8", "space_group": "P1", "share_of_atoms": 0.255, "formation_energy_eV_per_atom": -2.453, "structure_is_from": "the Materials Project"}], "energy_above_that_mixture_meV_per_atom": -388}, "measured": ["Measured at 298 K: a = 13.808 Å, b = 4.869 Å, c = 8.737 Å and β = 129.06° (Heaney and Post, American Mineralogist 86, 1358, 2001; COD 9002648). The relaxed volume is 0.2% smaller. In the measured cell, the relaxed fractional coordinates put every atom within 0.10 Å of its measured place.", "Measured on SiO2 (phase not stated): band gap 9.0 eV (300 K).", "Measured on SiO2 (quartz, P3121): band gap 9.0 eV (approximate).", "Measured on SiO2 (quartz, P3121): band gap 9.3 eV (single crystal, 298 K, indirect).", "Measured on SiO2 (phase not stated): cohesive energy 6.43 eV per atom (heats of formation).", "Measured on SiO2 (phase not stated): cohesive energy 6.416 eV per atom (atomisation enthalpy).", "Measured on SiO2 (α-tridymite): cohesive energy 6.3675 eV per atom (0 K).", "Measured on SiO2 (amorphous, fused quartz glass): density 2.2 g/cm³ (293 K).", "Measured on SiO2 (α): density 2.6 g/cm³.", "Measured on SiO2 (hexagonal): density 2650 kg/m³ (298 K).", "Measured on SiO2 (alpha, P3121): formation enthalpy -910.94 kJ/mol, or -3.1471 eV/atom (298 K).", "Measured on SiO2 (alpha quartz, P3121): formation enthalpy -910.94 kJ/mol.", "Measured on SiO2 (cristobalite): formation enthalpy -909.5 kJ/mol (298 K).", "Measured on SiO2 (P42/mnm): optical gap 8.75 eV (single crystal, 290 K, optical absorption threshold).", "Measured: volume 12.67 Å³/atom (298 K, diffraction)."], "notes_on_the_results": {"notes": ["Through its 4 O, each Si shares corners with 4 Si (Si–O–Si 139 to 147°).", "Another structure of this formula, a measured one (COD 9005017) in space group P3_221, lies 2 meV per atom below the crystal, which counts as a tie, and has nearly the same volume.", "The relaxed crystal is itself among the listed phases, one from the Materials Project, and the Materials Project or the COD lists a sample in its space group.", "No moments survive from a start with parallel spins.", "The band gap is indirect, from a point near k = (1, 0.37, 0) to Γ. The least direct gap lies at Γ. Here k is in the reciprocal axes of the conventional cell."]}, "run_times": {"relaxation_and_ground_state": ["r²SCAN single point (18 atoms, 45 k-points, spin-polarised): 11 s on 4 vCPUs (AMD EPYC).", "r²SCAN single point (18 atoms, 192 k-points): 6 s on 16 vCPUs (AMD EPYC).", "r²SCAN relaxation (18 atoms, 45 k-points, 5 steps): 6 s on 16 vCPUs (AMD EPYC).", "r²SCAN single point with band energies (18 atoms, 45 k-points, bands at 90 k-points): 7 s on 16 vCPUs (AMD EPYC).", "r²SCAN single point with band energies (18 atoms, 45 k-points, bands at 14 k-points): 9 s on 4 vCPUs (AMD EPYC).", "Together these used 6.4 vCPU-minutes."]}}